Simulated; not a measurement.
{"formula": "WC", "space_group": "P-6m2", "property": "sound speeds, the Debye temperature, and rough estimates of the thermal conductivity", "method": {"name": "Christoffel's equation for sound, starting from the crystal as relaxed in r²SCAN", "program": "VASP 6.6.1", "run_in": "r²SCAN", "by_quantity": ["Debye temperature, longitudinal speed of sound, transverse speed of sound: r²SCAN, from the elastic constants"], "in_general": "The elastic constants, from strained cells in the ground state's own method, give the speeds and the Debye temperature. Cahill's model gives the conductivity of a glass, and Slack's formula a rough one for the crystal, with no scattering calculated and the anharmonicity guessed from Poisson's ratio. In our test on 51 measured crystals, with r²SCAN's elastic constants, Slack's was typically off by a factor of 2.6, either way. The ground state's own program gives the stresses. Our own scripts fit the elastic constants to them, and apply the published formulas."}, "structure": {"cell": {"a": 2.912, "c": 2.836}, "sites": [["W", "1a", 0, 0, 0], ["C", "1d", "1/3", "2/3", 0.5]], "relaxed_in": "r²SCAN", "starting_structure": "a measured one from the Crystallography Open Database"}, "values": {"longitudinal_sound_speed_of_a_polycrystal_in_km/s": 7.17, "shear_sound_speed_of_a_polycrystal_in_km/s": 4.37, "Debye_mean_of_the_sound_speeds_in_km/s": 4.81, "highest_sound_speed_in_any_direction_in_km/s": 8.01, "lowest_sound_speed_in_any_direction_in_km/s": 3.99, "acoustic_impedance_of_a_polycrystal_in_MRayl": 112.1, "Debye_temperature_from_the_elastic_constants_in_K": 655, "least_lattice_thermal_conductivity_at_300_K_by_Cahill's_model_in_W/(m_K)": 1.44, "lattice_thermal_conductivity_at_300_K_by_Slack's_formula_in_W/(m_K)": null}, "notes_on_the_results": {"notes": ["Sound, from the elastic constants by VASP's r²SCAN: in a polycrystal 7.17 km/s lengthwise and 4.37 in shear, from a bulk modulus of 407 GPa, a shear modulus of 298 GPa and a density of 15.62 g/cm³. Its acoustic impedance is 112.1 MRayl.", "The three waves' speeds in km/s are 6.88, 4.50 and 3.99 along a; 8.01, 4.50 and 4.50 along c. Over all directions they range from 3.99 to 8.01.", "Debye temperature: 655 K, from a mean speed of 4.81 km/s, which is over the single crystal's directions and weights the slowest waves most.", "Cahill's model gives 1.44 W/(m K) at 300 K for the conductivity that its lattice would have as a glass, which is roughly the least that it could have.", "In r²SCAN it is a metal, whose electrons carry and scatter heat, so Slack's estimate is left out."]}, "run_times": {"this_calculation": ["The learned potential PET-OMat, finite-difference Hessian to precondition DFT's relaxation, 4 runs (2 atoms): 1 to 8 s each on 4 vCPUs (Intel Xeon), summing to 17 s.", "VASP, r²SCAN relaxation in a fixed cell for the elastic constants, 2 runs (2 atoms, 22,736 k-points, 1 step): 57 to 74 s each on 16 vCPUs (AMD EPYC).", "VASP, r²SCAN relaxation in a fixed cell for the elastic constants, 2 runs (2 atoms, 22,736 k-points, 2 steps): 6.0 to 7.3 min each on 32 vCPUs.", "Together these used 7.7 vCPU-hours."]}}